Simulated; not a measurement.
{"formula": "AuRhSe2", "space_group": "R-3m", "property": "Bader charges", "method": {"name": "r²SCAN, with Bader's analysis of the density", "program": "our DFT code", "known_error": "In our tests on over 100 crystals, our DFT code's and VASP's mean charges of an element differed by 0.01 e in the median, and by about 0.3 e at most, in perchlorates, where our DFT code's match a calculation with all the electrons."}, "notes": ["A Bader charge is not an oxidation state: in a salt it's usually smaller, and in an alloy it also counts how the atoms share the space.", "Our own script averages the atoms' charges, and gives any maximum of the density on a bond between two like atoms of a non-metal or metalloid to those atoms.", "The values leave out spin–orbit coupling.", "The remaining notes are on the crystal's structure and ground state.", "With spin–orbit coupling a gap in r²SCAN is usually too narrow, so it needn't be nearer the real one than the gap without."], "caution": "The crystal's structure or ground state is in some doubt; see the notes after the results.", "structure": {"cell": {"a": 3.721, "c": 21.993}, "sites": [["Au", "3a", 0, 0, 0], ["Rh", "3b", 0, 0, 0.5], ["Se", "6c", 0, 0, 0.11]], "relaxed_in": "r²SCAN", "starting_structure": "a calculated one from the Alexandria database"}, "values": {"mean_charges_e": {"Au": 0.04, "Rh": 0.38, "Se": -0.21}, "mean_basin_volumes_Å3": {"Au": 29.2, "Rh": 15.4, "Se": 21.6}}, "ground_state": {"method": "r²SCAN", "program": "our DFT code", "energy_above_hull_meV_per_atom": 15, "magnetic_order": "none"}, "notes_on_the_results": {"notes": ["The remaining notes are on the crystal's structure and ground state.", "In r²SCAN, a gap as narrow as this crystal's is often half the real one, or less."]}, "run_times": {"this_property": ["Our DFT code, r²SCAN single point with Bader charges (4 atoms, 400 k-points): 9 s on 4 vCPUs (AMD EPYC)."]}}